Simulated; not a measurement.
{"formula": "CaCoP2O7", "space_group": "P-1", "property": "lattice thermal conductivity", "of": {"temperature_K": 300}, "method": {"name": "the phonons' Boltzmann equation with three-phonon, four-phonon and isotope scattering but none by spins, and wave-like tunnelling between branches, on forces from r²SCAN+U", "program": "The DFT code, phono3py 4.13 and FourPhonon 1.3, with our own scripts for the force constants", "known_error": "In our test of r²SCAN near 300 K on 44 crystals that are bonded in three dimensions, it lay typically 13% above single crystals' measured values and 50% above polycrystals', and one in ten was off by a factor of 2. None of those was a metal or a magnet, or held hydrogen."}, "notes": ["The crystal is taken as perfectly ordered, and any mixing of its elements on one kind of site, as in a solid solution, would usually lower the conductivity, and greatly if their masses differ widely.", "The conductivity is a mean over directions, for the perfect lattice as it is at 0 K, whether or not that survives to this temperature.", "The force constants were fitted to the forces in 70 randomly displaced supercells, with Born charges found by perturbation theory with PBEsol+U, on the crystal as relaxed in that, with a U of 3.32 eV on Co.", "The forces are those of the antiferromagnetic state that was calculated, at 0 K. Heat that the spins carry is left out, and so is their scattering of phonons. That scattering would lower the lattice's part, above all where the spins are disordered. In our test at 300 K, MnF₂, MnO and MnTe, and NiO and Fe₂O₃ with a U, came out at 0.7 to 1.4 times their measured conductivities, but Cr₂O₃ at 3.4 times.", "The strongest bonds set the cubic forces' share, which says little of a loosely held atom.", "The carriers' medians are weighted by the heat that each mode carries, and that of the free path needn't be the product of the other two. These medians follow whichever modes still carry the heat, so more scattering can raise them.", "Branches are counted from the lowest at each wavevector.", "The phonons' mesh has 343 wavevectors, and a listed mode's share of the heat is that of all its equivalent wavevectors together. The modes nearest Γ also stand for the longer waves that the mesh misses, so their shares, and those of the lowest frequencies, depend on the mesh.", "Tunnelling between branches is in the conductivity, and is left out of the shares of the heat and of the medians.", "An element's sites are numbered in the order in which the structure lists them.", "The heat capacity and the diffusivity too are the vibrations' alone.", "Wavevectors q are in the reciprocal axes of the conventional cell.", "The remaining notes are on the crystal's structure and ground state.", "A crystal with this formula and space group has been made, but this one began from another, predicted structure, and needn't have the same arrangement of atoms.", "In our tests on oxides, the gap in r²SCAN with a U missed measured ones by 0.5 eV on average, and was about as often too wide as too narrow.", "r²SCAN+U can choose the wrong magnetic order, or give one to a crystal that really has none."], "caution": "Some of these results are doubtful; see the notes after them.", "structure": {"cell": {"a": 6.565, "b": 6.462, "c": 6.544, "alpha": 83.16, "beta": 65.98, "gamma": 87.56}, "sites": [["Ca", "2i", 0.1914, 0.3694, 0.2634], ["Co", "2i", 0.225, 0.8505, 0.9001], ["P", "2i", 0.2544, 0.3585, 0.7666], ["P", "2i", 0.3252, 0.8729, 0.3617], ["O", "2i", 0.1326, 0.1777, 0.9474], ["O", "2i", 0.1383, 0.4383, 0.6179], ["O", "2i", 0.1509, 0.8786, 0.6008], ["O", "2i", 0.2565, 0.7643, 0.2071], ["O", "2i", 0.3025, 0.5268, 0.8869], ["O", "2i", 0.4328, 0.0857, 0.2514], ["O", "2i", 0.482, 0.27, 0.6009]], "relaxed_in": "r²SCAN+U (U = 2.3 eV on Co)", "starting_structure": "a calculated one from the Open Quantum Materials Database"}, "values": {"conductivity_W_per_m_K": 2.0, "conductivity_by_axis_W_per_m_K": {"a": 1.7, "b": 2.1, "c": 2.2}, "principal_conductivities_W_per_m_K": [1.6, 2.1, 2.3], "isotopically_pure_conductivity_W_per_m_K": 2.0, "conductivity_in_100_nm_grains_W_per_m_K": 1.8, "conductivity_by_axis_within_one_100_nm_grain_W_per_m_K": {"a": 1.6, "b": 1.8, "c": 2.0}, "frequency_below_which_heat_is_carried_in_100_nm_grains_cm-1": {"50%": 94, "90%": 310}, "percent_of_heat_by_the_lowest_three_branches_in_100_nm_grains": 50, "lattice_thermal_diffusivity_mm2_per_s": 0.83, "isochoric_heat_capacity_MJ_per_m3_K": 2.4, "heat_carriers": {"median_free_path_nm": 4.7, "median_speed_km_per_s": 2.8, "median_lifetime_ps": 1.6, "percent_of_heat_capacity_that_carries_half_the_heat": 1.4}, "frequency_below_which_heat_is_carried_cm-1": {"50%": 75, "90%": 292}, "percent_of_heat_by_frequency_cm-1": {"0 to 100": 58, "100 to 200": 23, "200 to 300": 9, "300 to 400": 3, "400 to 500": 1, "500 to 600": 3, "over 600": 3}, "percent_of_heat_by_branch": {"1": 23, "2": 18, "3": 16, "4": 4, "5": 4, "6": 3, "7 to 66": 33}, "modes_that_carry_the_most_heat": [{"branch": 1, "at": "q = (0, 1/7, 0)", "equivalent_wavevectors": 2, "frequency_cm-1": 25, "speed_km_per_s": 3.4, "lifetime_ps": 32, "percent_of_heat": 4.3}, {"branch": 3, "at": "q = (0, 0, 1/7)", "equivalent_wavevectors": 2, "frequency_cm-1": 57, "speed_km_per_s": 6.8, "lifetime_ps": 4.9, "percent_of_heat": 2.7}, {"branch": 1, "at": "q = (0, 0, 1/7)", "equivalent_wavevectors": 2, "frequency_cm-1": 24, "speed_km_per_s": 3.0, "lifetime_ps": 21, "percent_of_heat": 2.3}, {"branch": 3, "at": "q = (0, 1/7, 1/7)", "equivalent_wavevectors": 2, "frequency_cm-1": 67, "speed_km_per_s": 6.3, "lifetime_ps": 5.0, "percent_of_heat": 2.2}, {"branch": 2, "at": "q = (1/7, 0, 1/7)", "equivalent_wavevectors": 2, "frequency_cm-1": 37, "speed_km_per_s": 4.4, "lifetime_ps": 8.2, "percent_of_heat": 2.0}, {"branch": 3, "at": "q = (0, 1/7, 0)", "equivalent_wavevectors": 2, "frequency_cm-1": 50, "speed_km_per_s": 6.4, "lifetime_ps": 3.8, "percent_of_heat": 1.9}, {"branch": 2, "at": "q = (0, 0, 1/7)", "equivalent_wavevectors": 2, "frequency_cm-1": 31, "speed_km_per_s": 4.0, "lifetime_ps": 8.4, "percent_of_heat": 1.6}, {"branch": 1, "at": "q = (0, 1/7, 1/7)", "equivalent_wavevectors": 2, "frequency_cm-1": 36, "speed_km_per_s": 3.6, "lifetime_ps": 11, "percent_of_heat": 1.6}], "heat_capacity_weighted_anharmonic_linewidth_percent_of_frequency": 3.5, "cubic_forces_at_classical_thermal_displacements_percent_of_harmonic": 13, "four_phonon_percent_of_heat_carrying_phonons_scattering": 15, "tunnelling_percent_of_conductivity": 28}, "ground_state": {"method": "r²SCAN+U", "program": "dft", "energy_above_hull_meV_per_atom": 5, "magnetic_order": "antiferromagnetic"}, "notes_on_the_results": {"notes": ["Those differ slightly, which adds to the error of any difference between the runs, and can by itself fail a check.", "The direction of the lowest principal value lies 25° from a.", "The conductivity would be 15% higher without four-phonon scattering, and unchanged in the relaxation-time approximation.", "Our own correction for the longest sound waves, which phono3py's mesh samples poorly, gives 10% of the conductivity.", "The grains' walls are taken to scatter every phonon. The conductivity in grains includes 0.55 W/(m K) of tunnelling, which was calculated again with the walls' scattering added to the modes' widths. The values by axis within one grain include tunnelling.", "Tunnelling isn't calculated again for the mean values without four-phonon scattering and with one isotope of each element, but is held at 0.55 W/(m K).", "By the fitted force constants, the lowest optical mode at Γ is 78 cm⁻¹, with 57% of its kinetic energy on Ca and 34% on O (13% on O5); and the lowest mode of the waves that double the cell, at q = (1/2, 0, 1/2), is 49 cm⁻¹, with 41% of its kinetic energy on O (16% on O5), 26% on Ca, 17% on Co and 15% on P (12% on P1). A mode can be low because its atoms are heavy, so these shares needn't show which atom is held most loosely.", "A separate calculation of its harmonic spectrum, by frozen waves, found no imaginary mode at its own wavevectors.", "The remaining notes are on the crystal's structure and ground state.", "The crystal lies 5 meV per atom above another structure of this formula, one built by analogy with a form of CaCuP₂O₇, in space group P2_1/c."]}, "run_times": {"this_property": ["Drawing of randomly displaced supercells: 5 s on 4 vCPUs (AMD EPYC).", "r²SCAN+U single point, 4 runs (spin-polarised): from 9.4 min (132 atoms, 1 k-point) to 58 min (220 atoms, 1 k-point) on 16 vCPUs (Intel Xeon), summing to 1.9 h.", "r²SCAN+U single point, 15 runs (spin-polarised): from 29 min (132 atoms, 4 k-points) to 1.9 h (220 atoms, 4 k-points) on 32 vCPUs, summing to 12 h.", "r²SCAN+U single point, 55 runs (spin-polarised): from 56 s (132 atoms, 2 k-points) to 21 min (220 atoms, 4 k-points) on 16 vCPUs, summing to 6.4 h.", "r²SCAN+U single point, with its SCF unconverged, 15 runs (spin-polarised): from 15 min (176 atoms, 2 k-points) to 85 min (220 atoms, 4 k-points) on 16 vCPUs (Intel Xeon), summing to 7.7 h.", "PBEsol+U single point, 3 runs (44 atoms, spin-polarised): from 21 s (24 k-points) to 62 s (96 k-points) on 16 vCPUs (Intel Xeon), summing to 1.8 min.", "PBEsol+U search for the lowest filling of the orbitals (44 atoms, 8 k-points, spin-polarised, light settings): 9.3 min on 4 vCPUs (Intel Xeon).", "PBEsol+U relaxation (44 atoms, 24 k-points, spin-polarised, 8 steps): 75 s on 16 vCPUs (Intel Xeon).", "PBEsol+U single point with band energies, 2 runs (44 atoms, 96 k-points, spin-polarised): 96 s (bands at 46 k-points) and 98 s (bands at 91 k-points) on 16 vCPUs (Intel Xeon).", "PBEsol+U DFPT permittivity and Born charges with their ground state (44 atoms, 18 k-points, spin-polarised): 20 min on 16 vCPUs (Intel Xeon).", "phono3py and FourPhonon, phonon Boltzmann transport with three-phonon scattering and randomly sampled four-phonon processes, after a fit of force constants to given forces (22 atoms, 343 three-phonon q-points): 20 min on 16 vCPUs (Intel Xeon).", "Together these used 662 vCPU-hours."]}}